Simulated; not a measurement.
{"formula": "AgHgVO4", "space_group": "C2", "property": "piezoelectric response", "method": {"name": "r²SCAN, from the Berry phases and stresses of strained cells, the Born charges and the vibrations at Γ, at 0 K", "program": "dft", "known_error": "In our tests of r²SCAN on three crystals like wurtzite, d₃₃ was 2 to 20% from the measured one, and a soft crystal's coefficients, or those whose electrons' and atoms' parts largely cancel, can be much further off."}, "notes": ["The values leave out spin–orbit coupling.", "The remaining notes are on the crystal's structure and ground state.", "A real form can lie above another if it is made at high pressure or temperature. DFT can also misrank two forms, as r²SCAN puts rutile above anatase, and hcp Co above bcc.", "r²SCAN puts Cu's and Ag's filled d levels too high, so such a compound's gap is typically 0.8 to 1.5 eV too narrow, and can close."], "caution": "The crystal's structure or ground state is in some doubt; see the notes after the results.", "structure": {"cell": {"a": 10.321, "b": 5.438, "c": 7.158, "beta": 98.43}, "sites": [["Ag", "4c", 0.1331, 0, 0.2173], ["Hg", "2a", 0, 0.5253, 0], ["Hg", "2b", 0, 0.4858, 0.5], ["V", "4c", 0.187, 0.9894, 0.7283], ["O", "4c", 0.1355, 0.1364, 0.5239], ["O", "4c", 0.117, 0.1157, 0.9029], ["O", "4c", 0.1379, 0.5419, 0.2328], ["O", "4c", 0.1434, 0.6827, 0.7146]], "relaxed_in": "r²SCAN", "starting_structure": "a measured one from the Crystallography Open Database"}, "values": {"largest_longitudinal_e_C_per_m2": null, "largest_longitudinal_d_pC_per_N": null, "largest_shear_d_pC_per_N": null, "size_of_hydrostatic_d_pC_per_N": null, "largest_longitudinal_g_mV_m_per_N": null, "largest_thickness_coupling_k2_percent": null, "largest_shear_thickness_coupling_k2_percent": null, "largest_clamped_film_e31f_C_per_m2": null, "largest_harvesting_figure_GPa": null, "e_C_per_m2": null, "d_pC_per_N": null}, "ground_state": {"method": "r²SCAN", "program": "dft", "energy_above_hull_meV_per_atom": 28, "magnetic_order": "none"}, "notes_on_the_results": {"notes": ["No reliable coefficients were found. The lowest vibration at Γ has a frequency of 12i cm⁻¹, which is within its error of zero, so the calculation can't tell whether the crystal would distort. That vibration's kinetic energy is 37% O, 29% Ag, 22% Hg and 12% V.", "The remaining notes are on the crystal's structure and ground state.", "The crystal lies 28 meV per atom above another structure of this formula, one from our own calculations in space group P-1."]}, "run_times": {"this_property": ["r²SCAN DFPT Γ-point phonons, permittivity and Born charges with their ground state (14 atoms, 72 k-points, further k-points of its own for the field's response): 45 s on 16 vCPUs (AMD EPYC).", "r²SCAN DFPT Γ-point phonons with their ground state (14 atoms, 288 k-points): 3.1 min on 16 vCPUs (Intel Xeon).", "Together these used 62 vCPU-minutes."]}}